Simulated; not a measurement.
{"formula": "Y2S3", "space_group": "P2_1/m", "property": "the band gap in LAK, TASK, mTASK or HLE17, semilocal stand-ins for a hybrid", "method": {"name": "a meta-GGA made for gaps, starting from the crystal as relaxed in r²SCAN", "program": "VASP 6.6.1", "settings": {"functional": "LAK"}, "run_in": "LAK", "in_general": "Each meta-GGA is self-consistent on the ground state's structure and magnetic order, without spin–orbit coupling. Against measured gaps, our mean signed errors for s–p semiconductors and for insulators over 4.5 eV were: TASK +0.1 and −0.5 eV, mTASK +0.4 and +0.5, LAK −0.2 and −2.4, HLE17 −0.3 and −1.7, and r²SCAN −0.6 and −2.5. All were low for oxides with empty d shells, and TASK averaged −0.7 in oxides and fluorides. VASP gives the levels, and our own scripts find the band edges. Any check in GPAW calls Libxc through a wrapper of our own for LAK and HLE17, and makes some of its PAW files afresh."}, "values": {"band_gap_in_LAK_in_eV": 2.13, "excess_of_the_least_direct_gap_over_the_band_gap_in_LAK_in_eV": 0}, "structure": {"cell": {"a": 10.201, "b": 4.033, "c": 17.646, "beta": 98.63}, "sites": [["Y", "2e", 0.013, 0.25, 0.101], ["Y", "2e", 0.3112, 0.25, 0.4798], ["Y", "2e", 0.3126, 0.25, 0.7796], ["Y", "2e", 0.3757, 0.25, 0.0699], ["Y", "2e", 0.6702, 0.25, 0.7185], ["Y", "2e", 0.9513, 0.25, 0.3852], ["S", "2e", 0.1323, 0.25, 0.9687], ["S", "2e", 0.1816, 0.25, 0.3184], ["S", "2e", 0.2306, 0.25, 0.6273], ["S", "2e", 0.4484, 0.25, 0.9248], ["S", "2e", 0.4928, 0.25, 0.2319], ["S", "2e", 0.5491, 0.25, 0.5757], ["S", "2e", 0.7897, 0.25, 0.8687], ["S", "2e", 0.8619, 0.25, 0.2177], ["S", "2e", 0.8844, 0.25, 0.5327]], "relaxed_in": "r²SCAN", "starting_structure": "a measured one from the Crystallography Open Database"}, "notes_on_the_results": {"notes": ["Band gap in LAK, by VASP, on the structure that r²SCAN gave: 2.13 eV, direct, at Γ.", "Band gap in r²SCAN itself, by our DFT code in the ground state: 1.87 eV, direct, at Γ."]}, "run_times": {"this_calculation": ["VASP, LAK ground state and band-edge search (30 atoms, 16 k-points): 32 min on 16 vCPUs (AMD EPYC)."]}}